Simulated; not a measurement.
{"formula": "SrPtSbO6", "space_group": "P312", "property": "lattice thermal conductivity", "of": {"temperature_K": 300}, "method": {"name": "the phonons' Boltzmann equation with three-phonon, four-phonon and isotope scattering but none by electrons or spins, and wave-like tunnelling between branches, on forces from r²SCAN", "program": "The DFT code, phono3py 4.13 and FourPhonon 1.3, with our own scripts for the force constants", "known_error": "In our test on six metals, against the lattice's part in published calculations that have the electrons' scattering, three came within 15% and three were about 2 to 4 times too high, and four carbides and nitrides that we checked for their high values were 4 to 9 times too high."}, "notes": ["The crystal is taken as perfectly ordered, and any mixing of its elements on one kind of site, as in a solid solution, would usually lower the conductivity, and greatly if their masses differ widely.", "The conductivity is a mean over directions, for the perfect lattice as it is at 0 K, whether or not that survives to this temperature.", "The force constants were fitted to the forces in 148 randomly displaced supercells, without the long-range forces of Born charges, which need a gap.", "The forces are those of the ferromagnetic state that was calculated, at 0 K. Heat that the spins carry is left out, and so is their scattering of phonons. That scattering would lower the lattice's part, above all where the spins are disordered.", "In r²SCAN the crystal has no gap, or one of under 0.1 eV. Heat that electrons carry, which is most of a good metal's, is left out, and so is their scattering of phonons. In our test, InAs, InSb and black phosphorus, whose calculated gaps are under 0.1 eV, came within 13% of their measured conductivities. Cu, TiC and θ-TaN came within 15% of the lattice's part in published calculations that have that scattering, but W was 4 times as high. Al was about 2 to 3.5 times as high as published even without it. TiN, HfN, TaC and NbC, which were checked for their high values, were 4 to 9 times as high as published lattice parts.", "The strongest bonds set the cubic forces' share, which says little of a loosely held atom.", "The carriers' medians are weighted by the heat that each mode carries, and that of the free path needn't be the product of the other two. These medians follow whichever modes still carry the heat, so more scattering can raise them.", "The carriers' speed along a direction is only its part that way, and the figures that name no direction are of the mean.", "Branches are counted from the lowest at each wavevector.", "The phonons' mesh has 1,089 wavevectors, and a listed mode's share of the heat is that of all its equivalent wavevectors together. The modes nearest Γ also stand for the longer waves that the mesh misses, so their shares, and those of the lowest frequencies, depend on the mesh.", "Tunnelling between branches is in the conductivity, and is left out of the shares of the heat and of the medians.", "The heat capacity and the diffusivity too are the vibrations' alone.", "The supercells' electrons are smeared by 0.2 eV, which weakens any anomaly that comes from the Fermi surface.", "Wavevectors q are in the reciprocal axes of the conventional cell.", "The values leave out spin–orbit coupling.", "The remaining notes are on the crystal's structure and ground state.", "Without a U, r²SCAN can turn an insulating oxide or halide with moments into a metal.", "r²SCAN can give a metal moments that are too large, or that the real one lacks, and can choose the wrong order."], "caution": "The crystal's structure or ground state is in some doubt; see the notes after the results.", "structure": {"cell": {"a": 5.263, "c": 5.395}, "sites": [["Sr", "1a", 0, 0, 0], ["Pt", "1d", "1/3", "2/3", 0.5], ["Sb", "1f", "2/3", "1/3", 0.5], ["O", "6l", 0.0024, 0.3713, 0.2982]], "relaxed_in": "r²SCAN", "starting_structure": "a calculated one from the Alexandria database"}, "values": {"conductivity_W_per_m_K": 5.5, "conductivity_by_axis_W_per_m_K": {"a": 6.7, "b": 6.7, "c": 3.1}, "isotopically_pure_conductivity_W_per_m_K": 5.5, "conductivity_in_100_nm_grains_W_per_m_K": 3.8, "conductivity_by_axis_within_one_100_nm_grain_W_per_m_K": {"a": 4.7, "b": 4.7, "c": 2.1}, "frequency_below_which_heat_is_carried_in_100_nm_grains_cm-1": {"50%": 68, "90%": 163}, "percent_of_heat_by_the_lowest_three_branches_in_100_nm_grains": 82, "lattice_thermal_diffusivity_mm2_per_s": 2.5, "isochoric_heat_capacity_MJ_per_m3_K": 2.21, "heat_carriers": {"median_free_path_nm": 30, "median_speed_km_per_s": 2.3, "median_lifetime_ps": 13, "percent_of_heat_capacity_that_carries_half_the_heat": 1.5}, "heat_carriers_along_the_best_direction": {"median_speed_km_per_s": 1.9, "median_lifetime_ps": 12, "percent_of_heat_capacity_that_carries_half_the_heat": 0.94}, "heat_carriers_along_the_worst_direction": {"median_speed_km_per_s": 1.5, "median_lifetime_ps": 15, "percent_of_heat_capacity_that_carries_half_the_heat": 0.61}, "frequency_below_which_heat_is_carried_cm-1": {"50%": 61, "90%": 134}, "percent_of_heat_by_frequency_cm-1": {"0 to 25": 6, "25 to 50": 32, "50 to 75": 30, "75 to 100": 16, "100 to 125": 5, "125 to 150": 2, "150 to 175": 2, "175 to 200": 1, "200 to 225": 0, "225 to 250": 1, "over 250": 4}, "percent_of_heat_by_branch": {"1": 24, "2": 25, "3": 38, "4": 1, "5": 1, "6": 2, "7 to 27": 9}, "modes_that_carry_the_most_heat": [{"branch": 3, "at": "q = (1/11, 0, 0)", "equivalent_wavevectors": 6, "frequency_cm-1": 38, "speed_km_per_s": 5.7, "lifetime_ps": 48, "percent_of_heat": 8.7}, {"branch": 3, "at": "q = (1/11, 0, 1/9)", "equivalent_wavevectors": 12, "frequency_cm-1": 46, "speed_km_per_s": 5.0, "lifetime_ps": 18, "percent_of_heat": 4.7}, {"branch": 1, "at": "q = (1/11, 0, 1/9)", "equivalent_wavevectors": 12, "frequency_cm-1": 24, "speed_km_per_s": 2.7, "lifetime_ps": 38, "percent_of_heat": 2.9}, {"branch": 3, "at": "q = (2/11, 0, 1/9)", "equivalent_wavevectors": 12, "frequency_cm-1": 78, "speed_km_per_s": 4.8, "lifetime_ps": 14, "percent_of_heat": 2.6}, {"branch": 3, "at": "q = (1/11, 1/11, 0)", "equivalent_wavevectors": 6, "frequency_cm-1": 65, "speed_km_per_s": 5.4, "lifetime_ps": 18, "percent_of_heat": 2.3}, {"branch": 2, "at": "q = (1/11, 0, 1/9)", "equivalent_wavevectors": 12, "frequency_cm-1": 25, "speed_km_per_s": 2.7, "lifetime_ps": 28, "percent_of_heat": 2.1}, {"branch": 3, "at": "q = (0, 0, 1/9)", "equivalent_wavevectors": 2, "frequency_cm-1": 28, "speed_km_per_s": 3.9, "lifetime_ps": 58, "percent_of_heat": 1.9}, {"branch": 3, "at": "q = (2/11, 0, 0)", "equivalent_wavevectors": 6, "frequency_cm-1": 75, "speed_km_per_s": 5.2, "lifetime_ps": 15, "percent_of_heat": 1.7}], "heat_capacity_weighted_anharmonic_linewidth_percent_of_frequency": 1.4, "cubic_forces_at_classical_thermal_displacements_percent_of_harmonic": 15, "four_phonon_percent_of_heat_carrying_phonons_scattering": 4, "tunnelling_percent_of_conductivity": 3}, "ground_state": {"method": "r²SCAN", "program": "dft", "energy_above_hull_meV_per_atom": 51, "magnetic_order": "ferromagnetic"}, "notes_on_the_results": {"notes": ["The conductivity would be 4% higher without four-phonon scattering, and unchanged in the relaxation-time approximation.", "Our own correction for the longest sound waves, which phono3py's mesh samples poorly, gives 10% of the conductivity.", "The grains' walls are taken to scatter every phonon. The conductivity in grains includes 0.15 W/(m K) of tunnelling, which was calculated again with the walls' scattering added to the modes' widths. The values by axis within one grain include tunnelling.", "By the fitted force constants, the lowest optical mode at Γ is 126 cm⁻¹, moving the atoms mostly perpendicular to c, with 82% of its kinetic energy on Sr; and the lowest mode of the waves that double the cell, at L, is 52 cm⁻¹, moving the atoms mostly perpendicular to c, with 30% of its kinetic energy on Pt, 30% on Sr, 22% on Sb and 18% on O. A mode can be low because its atoms are heavy, so these shares needn't show which atom is held most loosely.", "A separate calculation of its harmonic spectrum, by frozen waves, found no imaginary mode at its own wavevectors.", "The remaining notes are on the crystal's structure and ground state.", "The Pt ions lie on a symmetry axis and, by a rough count from the net moment, may have their d level partly filled. Uniform strains that split it led to no clearly lower state, but no run started from a Jahn–Teller distortion that alternates from ion to ion. So r²SCAN could have missed a gap that needs such a distortion, or an order of the orbitals or charges."]}, "run_times": {"this_property": ["Drawing of randomly displaced supercells: 1 s on 4 vCPUs (AMD EPYC).", "r²SCAN single point, 162 runs (spin-polarised): from 17 s (27 atoms, 45 k-points) to 2.0 min (45 atoms, 98 k-points) on 16 vCPUs, summing to 1.7 h.", "phono3py and FourPhonon, phonon Boltzmann transport with three-phonon scattering and randomly sampled four-phonon processes, after a fit of force constants to given forces (9 atoms, 1,089 three-phonon q-points): 4.3 min on 16 vCPUs (AMD EPYC).", "Together these used 28 vCPU-hours."]}}